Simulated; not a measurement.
{"formula": "PmO(OH)", "space_group": "P2_1/m", "property": "electric field gradients and quadrupole couplings", "method": {"name": "r²SCAN", "program": "our DFT code", "known_error": "In our tests on 74 crystals, 83 quadrupole couplings of various elements lay typically 10% from the measured ones, and within 25% four times in five, though small ones can be far off."}, "notes": ["The gradients are for atoms at rest. Vzz is the tensor's principal value of largest size. A coupling is the size of eQVzz/h, for the isotope's tabulated quadrupole moment Q (Stone, IAEA, INDC(NDS)-0833, 2021). A site's number counts its element's sites in the structure's order.", "Our tests had no ²H. Where water or a CH₃, NH₃ or NH₄ group turns, a measured coupling is an average, and can be far smaller.", "Any hyperfine field from the 4f moments of Pm is left out.", "The remaining notes are on the crystal's structure and ground state.", "Pm is calculated as trivalent, with its 4f electrons held in the core, so their moment and levels are left out. Its PAW file is pslibrary's, regenerated with an added f projector that was set by agreement with VASP.", "The gap in r²SCAN is usually too narrow, but the 4f levels that are left out, above all Pr's and Tb's, can really lie inside a wide gap, and make the real one narrower still."], "caution": "Some of these results are doubtful; see the notes after them.", "values": {"sites": {"Pm": {"Vzz_1e21_V_per_m2": null}, "O1": {"Vzz_1e21_V_per_m2": -0.55, "asymmetry": 0.84, "Vzz_axis": "towards a neighbouring Pm", "isotope": "17O", "quadrupole_coupling_size_MHz": 0.338, "highest_NQR_line_MHz": 0.092}, "O2": {"Vzz_1e21_V_per_m2": 12.8, "asymmetry": 0.07, "Vzz_axis": "towards a neighbouring H", "isotope": "17O", "quadrupole_coupling_size_MHz": 7.91, "highest_NQR_line_MHz": 2.37}, "H": {"Vzz_1e21_V_per_m2": 4.55, "asymmetry": 0.0, "isotope": "2H", "quadrupole_coupling_size_MHz": 0.315, "highest_NQR_line_MHz": 0.236}}}, "structure": {"cell": {"a": 4.4, "b": 3.796, "c": 6.206, "beta": 108.57}, "sites": [["Pm", "2e", 0.1667, 0.25, 0.3091], ["O", "2e", 0.7367, 0.25, 0.4554], ["O", "2e", 0.7462, 0.25, 0.9388], ["H", "2e", 0.5227, 0.25, 0.9267]], "relaxed_in": "r²SCAN", "starting_structure": "a calculated one from the Alexandria database"}, "ground_state": {"method": "r²SCAN", "program": "our DFT code", "energy_above_hull_meV_per_atom": 0, "magnetic_order_without_4f_moments": "none"}, "notes_on_the_results": {"notes": ["In 10²¹ V/m², Vzz comes out as −3.3 (asymmetry 0.07) at Pm. That isn't given as a value, since the 4f electrons are frozen as a round shell, which leaves out their own gradient.", "By Löwdin's projections, O1's p orbital along the axis of Vzz holds 1.66 electrons, and the two across it 1.67 each on average; O2's p orbital along the axis of Vzz holds 1.48 electrons, and the two across it 1.80 each on average. These counts move charge from anions to cations, so they compare only between sites with like neighbours, and to about 0.03 electron. In our tests such counts followed large changes of a gradient, but not always those of about 10%.", "Where the asymmetry is near 1, Vzz's sign and axis say little."]}, "run_times": {"this_property": ["Our DFT code, r²SCAN single point with electric field gradients (8 atoms, 350 k-points): 7 s on 4 vCPUs (Intel Xeon).", "Our DFT code, r²SCAN single point (8 atoms, 350 k-points): 13 s on 4 vCPUs (Intel Xeon).", "Together these used 80 vCPU-seconds."]}}